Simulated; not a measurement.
{"series": "OH replaced by X (0.8 per nm², or 1/8 for each (1×1) cell of the unreconstructed face), on Si(100)-(2×1), with one OH and one H on each dimer, and every OH on the same side of the row", "what_changes": "the halogen X", "about": "These values are gathered from the members' own records, and the series may have further members that aren't given here. A pair of members is compared in the methods that have both. The methods disagree on it if two put it in opposite orders, each by more than any stated margin, and it's otherwise too close to tell if one is within that margin. Signs are counted likewise. A percentage is null where the mean size is within the margin. Agreement between methods doesn't show that they're right.", "quantities": [{"quantity": "the mean energy of OH(surface) + HX(g) → X(surface) + H₂O(g), in eV", "methods_and_checks": ["r²SCAN+rVV10, on the lowest structures that a search on learned potentials and DFT's relaxations found. A mean or a change counts from the starting surface. RPBE, rev-vdW-DF2 and HSE06 are single points on the r²SCAN+rVV10 structures and lattice, and of those only rev-vdW-DF2 has dispersion. The cell keeps the untreated lattice, so a modified layer can be strained. Energies have no zero-point, thermal or spin–orbit terms, and none is a barrier. Against measurements, r²SCAN+rVV10 overbound atoms on metals by a mean 12% of their bonds (28% for halogens), where RPBE erred by 5%, and its shifts of levels were off by 38%. Both missed our marks. No binding energy was checked on a semiconductor."], "members": [{"member": "F", "note": "The added atoms lie on the surface, and break none of its back bonds.", "r²SCAN+rVV10": -0.35, "RPBE": -0.39, "rev-vdW-DF2": -0.33, "HSE06": -0.35}, {"member": "Cl", "note": "The added atoms lie on the surface, and break none of its back bonds.", "r²SCAN+rVV10": -0.2, "RPBE": -0.19, "rev-vdW-DF2": -0.21, "HSE06": -0.19}], "agreement": {"margin": 0.03, "all methods": {"on_each_member's_sign": {"agree": 2, "disagree": 0}, "on_each_pair's_order": {"agree": 1, "disagree": 0}}, "RPBE against r²SCAN+rVV10": {"on_each_member's_sign": {"agree": 2, "disagree": 0}, "on_each_pair's_order": {"agree": 1, "disagree": 0}, "mean_difference": -0.015, "mean_absolute_difference_as_percent_of_the_mean_size": 9.1, "mean_absolute_difference_in_changes_between_members_as_percent_of_their_mean_size": 33.3}, "rev-vdW-DF2 against r²SCAN+rVV10": {"on_each_member's_sign": {"agree": 2, "disagree": 0}, "on_each_pair's_order": {"agree": 1, "disagree": 0}, "mean_difference": 0.005, "mean_absolute_difference_as_percent_of_the_mean_size": 5.5, "mean_absolute_difference_in_changes_between_members_as_percent_of_their_mean_size": 20.0}, "HSE06 against r²SCAN+rVV10": {"on_each_member's_sign": {"agree": 2, "disagree": 0}, "on_each_pair's_order": {"agree": 1, "disagree": 0}, "mean_difference": 0.005, "mean_absolute_difference_as_percent_of_the_mean_size": 1.8, "mean_absolute_difference_in_changes_between_members_as_percent_of_their_mean_size": 6.7}}}, {"quantity": "the rise of the vacuum level over the slab's inside, in eV", "methods_and_checks": ["r²SCAN+rVV10, on the lowest structures that a search on learned potentials and DFT's relaxations found. A mean or a change counts from the starting surface. RPBE, rev-vdW-DF2 and HSE06 are single points on the r²SCAN+rVV10 structures and lattice, and of those only rev-vdW-DF2 has dispersion. The cell keeps the untreated lattice, so a modified layer can be strained. Energies have no zero-point, thermal or spin–orbit terms, and none is a barrier. Against measurements, r²SCAN+rVV10 overbound atoms on metals by a mean 12% of their bonds (28% for halogens), where RPBE erred by 5%, and its shifts of levels were off by 38%. Both missed our marks. No binding energy was checked on a semiconductor."], "members": [{"member": "F", "r²SCAN+rVV10": 0.24, "RPBE": 0.24, "rev-vdW-DF2": 0.23, "HSE06": 0.25}, {"member": "Cl", "r²SCAN+rVV10": 0.39, "RPBE": 0.38, "rev-vdW-DF2": 0.37, "HSE06": 0.39}], "agreement": {"margin": 0.03, "all methods": {"on_each_member's_sign": {"agree": 2, "disagree": 0}, "on_each_pair's_order": {"agree": 1, "disagree": 0}}, "RPBE against r²SCAN+rVV10": {"on_each_member's_sign": {"agree": 2, "disagree": 0}, "on_each_pair's_order": {"agree": 1, "disagree": 0}, "mean_difference": -0.005, "mean_absolute_difference_as_percent_of_the_mean_size": 1.6, "mean_absolute_difference_in_changes_between_members_as_percent_of_their_mean_size": 6.7}, "rev-vdW-DF2 against r²SCAN+rVV10": {"on_each_member's_sign": {"agree": 2, "disagree": 0}, "on_each_pair's_order": {"agree": 1, "disagree": 0}, "mean_difference": -0.015, "mean_absolute_difference_as_percent_of_the_mean_size": 4.8, "mean_absolute_difference_in_changes_between_members_as_percent_of_their_mean_size": 6.7}, "HSE06 against r²SCAN+rVV10": {"on_each_member's_sign": {"agree": 2, "disagree": 0}, "on_each_pair's_order": {"agree": 1, "disagree": 0}, "mean_difference": 0.005, "mean_absolute_difference_as_percent_of_the_mean_size": 1.6, "mean_absolute_difference_in_changes_between_members_as_percent_of_their_mean_size": 6.7}}}, {"quantity": "the energy to take off SiX(g), in eV", "methods_and_checks": ["r²SCAN+rVV10. Each value is one local removal from the lowest structure that a search found, with ligands from within 5 Å. What stays behind was only relaxed, so a value is an upper bound, and can jump by several eV between members with the atom that was within reach and how well its hole heals. All the methods share those structures, so their agreement doesn't make such a jump a trend in etching. None has been checked against a measurement. RPBE, rev-vdW-DF2 and HSE06 are single points on the r²SCAN+rVV10 structures and lattice, and of those only rev-vdW-DF2 has dispersion. The cell keeps the untreated lattice, so a modified layer can be strained. Energies have no zero-point, thermal or spin–orbit terms, and none is a barrier."], "members": [{"member": "F", "note": "Bonds cut: 3 Si–Si. It had 1 of its 1 ligand already. For this product no atom was tried with its neighbours' ligands, which could cost less. With the rest in its lowest known form it would be 6.13 eV in r²SCAN+rVV10.", "r²SCAN+rVV10": 6.25, "RPBE": 5.31, "rev-vdW-DF2": 5.76, "HSE06": 6.15}, {"member": "Cl", "note": "Bonds cut: 3 Si–Si. It had 1 of its 1 ligand already. For this product no atom was tried with its neighbours' ligands, which could cost less.", "r²SCAN+rVV10": 6.2, "RPBE": 5.22, "rev-vdW-DF2": 5.74, "HSE06": 6.07}], "agreement": {"margin": 0.03, "all methods": {"on_each_member's_sign": {"agree": 2, "disagree": 0}, "on_each_pair's_order": {"agree": 0, "disagree": 0, "too_close_to_tell": 1}}, "RPBE against r²SCAN+rVV10": {"on_each_member's_sign": {"agree": 2, "disagree": 0}, "on_each_pair's_order": {"agree": 1, "disagree": 0}, "mean_difference": -0.96, "mean_absolute_difference_as_percent_of_the_mean_size": 15.4, "mean_absolute_difference_in_changes_between_members_as_percent_of_their_mean_size": 80.0}, "rev-vdW-DF2 against r²SCAN+rVV10": {"on_each_member's_sign": {"agree": 2, "disagree": 0}, "on_each_pair's_order": {"agree": 0, "disagree": 0, "too_close_to_tell": 1}, "mean_difference": -0.475, "mean_absolute_difference_as_percent_of_the_mean_size": 7.6, "mean_absolute_difference_in_changes_between_members_as_percent_of_their_mean_size": 60.0}, "HSE06 against r²SCAN+rVV10": {"on_each_member's_sign": {"agree": 2, "disagree": 0}, "on_each_pair's_order": {"agree": 1, "disagree": 0}, "mean_difference": -0.115, "mean_absolute_difference_as_percent_of_the_mean_size": 1.8, "mean_absolute_difference_in_changes_between_members_as_percent_of_their_mean_size": 60.0}}}]}